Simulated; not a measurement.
{"formula": "Ag6CuF12", "space_group": "P-1", "property": "Bader charges", "method": {"name": "r²SCAN+U (U = 3 eV on Cu), with Bader's analysis of the density", "program": "our DFT code", "known_error": "In our tests on over 100 crystals, our DFT code's and VASP's mean charges of an element differed by 0.01 e in the median, and by about 0.3 e at most, in perchlorates, where our DFT code's match a calculation with all the electrons."}, "notes": ["Sites are numbered by element in the order of the structure's list, and are given only where an element's atoms differ by 0.05 e or more.", "A Bader charge is not an oxidation state: in a salt it's usually smaller, and in an alloy it also counts how the atoms share the space.", "Our own script averages the atoms' charges, and gives any maximum of the density on a bond between two like atoms of a non-metal or metalloid to those atoms.", "The remaining notes are on the crystal's structure and ground state.", "r²SCAN+U can choose the wrong magnetic order, or give one to a crystal that really has none.", "Where Cu is beyond divalent, the gap and the moments can be false: r²SCAN with a U gave both to LaCuO₃, whose films are paramagnetic metals (Wang et al., arXiv:2504.07369, 2025).", "With a U, an order of the d orbitals can distort a crystal far more than it really does."], "caution": "The crystal's structure or ground state is in some doubt; see the notes after the results.", "structure": {"cell": {"a": 6.514, "b": 6.532, "c": 6.708, "alpha": 100.66, "beta": 101.64, "gamma": 98.54}, "sites": [["Ag", "2i", 0.1436, 0.2971, 0.6018], ["Ag", "2i", 0.2844, 0.595, 0.1379], ["Ag", "2i", 0.3944, 0.8641, 0.7069], ["Cu", "1a", 0, 0, 0], ["F", "2i", 0.0225, 0.9157, 0.6788], ["F", "2i", 0.0765, 0.2916, 0.9767], ["F", "2i", 0.1605, 0.6067, 0.4118], ["F", "2i", 0.2908, 0.972, 0.0717], ["F", "2i", 0.3545, 0.5725, 0.8346], ["F", "2i", 0.4348, 0.1839, 0.6171]], "relaxed_in": "r²SCAN+U (U = 3 eV on Cu)", "starting_structure": "a calculated one from the Alexandria database"}, "values": {"mean_charges_e": {"Ag": 1.12, "Cu": 1.49, "F": -0.69}, "charges_of_unlike_sites_e": {"Ag1": 1.2, "Ag2": 1.14, "Ag3": 1.02, "F1": -0.69, "F2": -0.71, "F3": -0.67, "F4": -0.72, "F5": -0.65, "F6": -0.67}, "mean_basin_volumes_Å3": {"Ag": 16.9, "Cu": 8.6, "F": 13.3}}, "ground_state": {"method": "r²SCAN+U", "program": "our DFT code", "energy_above_hull_meV_per_atom": 21, "magnetic_order": "antiferromagnetic", "kind_of_order_is_decided_in_this_method": false}, "notes_on_the_results": {"notes": ["The remaining notes are on the crystal's structure and ground state.", "The crystal's relaxation began in space group R-3 with 19 atoms in the primitive cell, and didn't keep that symmetry.", "The magnetic order is undecided, since the lowest states are too close to rank with confidence.", "Against the structure on which the magnetic orders were first compared, the lowest one's relaxation strains the crystal by up to 3.0% and shifts atoms by up to 0.21 Å.", "The crystal has moments on Ag, which has no U, and in our tests on such compounds so narrow a gap in r²SCAN+U was typically a seventh of HSE06's."]}, "run_times": {"this_property": ["Our DFT code, r²SCAN+U single point with Bader charges (38 atoms, 256 k-points, spin-polarised): 4.1 min on 32 vCPUs (AMD EPYC)."]}}